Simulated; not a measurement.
{"material": "amorphous Al₇₉Zr₂₁ oxide", "family": "amorphous high-κ oxides", "design": {"base": "Al", "second": "Zr", "second_percent": 21, "third": null, "third_percent": 0, "fourth": null, "fourth_percent": 0, "nitrogen": 0}, "nominal_atomic_percent": {"Al": 30.33, "O": 61.61, "Zr": 8.06}, "method": "One cell of this glass, which learned potentials quenched from the melt and DFT then relaxed. One cell's values scatter about the glass's. Springs kept the hot anions from pairing. So fast a quench leaves more disorder than a real glass has, and the composition may really crystallise or unmix. VASP then calculated the cells in r²SCAN+rVV10 at one k-point, without spin. A cell counts as relaxed if no force is over 0.15 eV/Å. A learned potential proposes how the ions follow a strain or a field, and directions in which it slides are pinned. That can leave one cell's modulus a fifth too high. The moduli are Voigt's averages, an upper bound. Neighbours are counted within 1.32 times the cation's usual distance to its three nearest anions, and their means are over the cations. The mean bond length averages each kind of bond's median. The formation energy is from the elements' crystals and molecules, whose runs had their own cutoff and k-meshes, with no correction. The electrons' responses are plain r²SCAN's. The spectrum is of independent electrons on a finer mesh, with the empty bands raised by HSE06's shift. Tauc's line is fitted where α is 30,000 to 200,000 per cm, and no gap is given where it ends well below the cells' lowest transitions. The index is at 633 nm, from ε∞ in a finite field, with that spectrum's dispersion.", "check_against_measurements": {"summary": "Against measurements on dense films and bulk glasses of oxides and oxynitrides, this method's mean error, and its root-mean-square error in a change, were: density 1% low and 5% (45 cases); Young's modulus 18% low and 21% (29 cases); index 1% high and 3% (34 cases); dielectric constant κ 3% low and 37% (76 cases); Tauc gap 13% low and 23% (31 cases, and 1 with no value). Over amorphous materials of all sorts, they were 1% high and 2% for 50 bond lengths, and 1% high and 13% for 53 coordination numbers. No formation energy or thermal conductivity was compared.", "properties": {"density": {"bar": "met", "least_change_taken_as_resolved": "12%"}, "Young's modulus": {"bar": "missed, with an error in a change of 21% (23% among films), against a bar of 11% and 64% for predicting no change", "least_change_taken_as_resolved": "26%"}, "refractive index": {"bar": "missed, with an error in a change of 4.1% among films, against a bar of 3.5% and 19% for predicting no change", "least_change_taken_as_resolved": "7%"}, "dielectric constant κ": {"bar": "missed, with an error in a change of 37% (45% among films), against a bar of 15% and 90% for predicting no change", "least_change_taken_as_resolved": "57%"}, "Tauc gap": {"bar": "missed, with an error in a change of 23%, against a bar of 9% and 39% for predicting no change", "least_change_taken_as_resolved": "26%"}, "mean bond length": {"bar": "missed, with an error in a change of 2.7% among films, against a bar of 2% and 22% for predicting no change", "least_change_taken_as_resolved": "4%"}, "mean coordination number": {"bar": "missed, with an error in a change of 13% (15% among films), against a bar of 10% and 69% for predicting no change", "least_change_taken_as_resolved": "17%"}}}, "atoms_in_the_cell": {"Al": 30, "O": 61, "Zr": 8}, "density_g_per_cm3": 3.67, "youngs_modulus_gpa": 125.069, "mean_coordination": 5.0, "mean_bond_length_angstrom": 1.899, "formation_energy_ev_per_atom": -3.296, "static_dielectric_constant": 12.975, "refractive_index": 1.785, "tauc_gap_ev": 5.543, "bulk_modulus_gpa": 106.238, "shear_modulus_gpa": 47.963, "electronic_dielectric_constant": 3.122, "hse06_gap_between_levels_at_gamma_ev": 5.709, "failures": [], "structure_from_the_learned_potential": {"cubic_cell_side_angstrom": 10.431, "positions_angstrom": {"Al": [[10.362, 4.529, 9.678], [0.189, 1.557, 0.012], [7.056, 3.357, 5.581], [3.882, 1.566, 1.708], [9.672, 7.921, 6.703], [3.196, 9.471, 1.854], [10.025, 4.75, 4.197], [3.045, 1.968, 9.118], [3.315, 10.224, 6.594], [2.359, 3.704, 4.245], [8.372, 5.825, 6.242], [6.039, 2.362, 8.038], [9.347, 7.298, 9.316], [5.48, 6.987, 2.032], [5.155, 3.955, 2.634], [6.829, 2.047, 0.518], [3.158, 6.722, 3.061], [7.644, 3.161, 2.859], [1.249, 8.39, 4.878], [1.748, 0.758, 4.171], [8.268, 10.027, 9.237], [9.291, 0.97, 2.682], [5.748, 4.79, 10.275], [3.296, 2.832, 6.572], [5.25, 10.314, 9.758], [10.22, 3.278, 6.644], [3.818, 7.875, 8.197], [1.984, 7.138, 0.195], [3.274, 5.214, 9.114], [1.907, 5.936, 6.071]], "O": [[0.326, 7.525, 10.301], [5.087, 3.117, 6.705], [10.086, 3.725, 8.243], [6.902, 0.476, 10.084], [2.628, 9.158, 7.823], [0.867, 7.359, 6.303], [8.898, 3.946, 5.586], [8.129, 1.861, 4.067], [9.394, 6.32, 4.801], [8.252, 2.045, 1.574], [6.668, 4.274, 1.565], [6.244, 6.428, 0.542], [2.925, 0.529, 2.823], [2.915, 2.358, 0.478], [6.548, 3.216, 9.585], [0.319, 3.268, 0.464], [9.47, 7.224, 2.344], [7.805, 7.583, 6.072], [1.204, 8.813, 3.17], [3.326, 4.528, 5.522], [4.929, 7.412, 6.704], [2.473, 2.173, 5.043], [2.442, 6.898, 4.606], [2.154, 6.218, 1.741], [1.062, 4.238, 3.188], [9.053, 5.623, 10.215], [8.38, 8.518, 10.145], [0.062, 0.536, 1.393], [6.28, 3.591, 3.999], [9.848, 9.161, 5.377], [10.009, 8.887, 8.142], [6.944, 7.178, 2.946], [2.026, 8.862, 0.769], [8.828, 9.685, 2.735], [2.966, 3.555, 8.261], [7.747, 10.059, 7.524], [4.146, 8.098, 2.442], [6.817, 5.03, 6.263], [2.745, 1.285, 7.341], [7.272, 9.728, 4.9], [1.567, 1.007, 9.468], [0.065, 1.154, 3.981], [4.619, 5.681, 2.928], [2.941, 6.114, 7.496], [4.905, 10.275, 6.042], [9.578, 0.765, 9.271], [8.826, 4.496, 2.881], [1.575, 5.258, 9.906], [3.455, 3.327, 2.819], [10.305, 1.467, 6.664], [0.868, 4.445, 5.685], [2.046, 9.921, 5.396], [4.025, 4.619, 0.346], [7.347, 2.071, 6.777], [3.45, 7.034, 9.7], [5.13, 5.242, 8.616], [5.508, 2.201, 1.751], [5.241, 8.984, 8.646], [4.326, 10.398, 0.817], [4.77, 1.383, 8.908], [9.208, 6.458, 7.718]], "Zr": [[8.62, 0.637, 5.61], [8.382, 8.157, 4.0], [2.106, 4.135, 1.258], [8.13, 5.96, 1.556], [0.769, 0.071, 7.919], [0.019, 8.857, 1.503], [6.276, 9.012, 6.632], [4.883, 5.393, 6.682]]}}, "structure_relaxed_by_dft": {"cubic_cell_side_angstrom": 10.44, "positions_angstrom": {"Al": [[10.375, 4.541, 9.688], [0.182, 1.565, 0.018], [7.046, 3.362, 5.585], [3.879, 1.575, 1.722], [9.683, 7.927, 6.703], [3.2, 9.485, 1.865], [10.033, 4.755, 4.198], [3.046, 1.972, 9.135], [3.309, 10.237, 6.603], [2.367, 3.706, 4.25], [8.374, 5.832, 6.246], [6.046, 2.355, 8.043], [9.36, 7.32, 9.316], [5.486, 6.995, 2.026], [5.162, 3.957, 2.628], [6.832, 2.051, 0.518], [3.16, 6.738, 3.061], [7.655, 3.164, 2.856], [1.258, 8.393, 4.888], [1.749, 0.762, 4.183], [8.262, 10.037, 9.249], [9.299, 0.973, 2.684], [5.759, 4.794, 10.276], [3.3, 2.834, 6.583], [5.246, 10.324, 9.772], [10.225, 3.277, 6.646], [3.819, 7.878, 8.203], [1.988, 7.143, 0.195], [3.283, 5.218, 9.125], [1.913, 5.938, 6.076]], "O": [[0.325, 7.534, 10.315], [5.094, 3.116, 6.71], [10.135, 3.722, 8.251], [6.9, 0.478, 10.097], [2.627, 9.163, 7.827], [0.862, 7.352, 6.298], [8.902, 3.945, 5.592], [8.135, 1.857, 4.055], [9.386, 6.321, 4.801], [8.26, 2.042, 1.568], [6.682, 4.275, 1.561], [6.263, 6.427, 0.541], [2.916, 0.536, 2.83], [2.914, 2.363, 0.483], [6.553, 3.215, 9.589], [0.319, 3.278, 0.468], [9.473, 7.234, 2.341], [7.815, 7.596, 6.084], [1.23, 8.798, 3.175], [3.324, 4.525, 5.535], [4.934, 7.42, 6.716], [2.473, 2.174, 5.052], [2.462, 6.899, 4.62], [2.166, 6.225, 1.737], [1.073, 4.254, 3.193], [9.067, 5.632, 10.224], [8.379, 8.527, 10.15], [0.069, 0.536, 1.397], [6.289, 3.597, 3.995], [9.862, 9.166, 5.376], [10.017, 8.886, 8.148], [6.946, 7.173, 2.952], [2.034, 8.866, 0.774], [8.843, 9.695, 2.745], [2.98, 3.56, 8.272], [7.748, 10.069, 7.535], [4.157, 8.109, 2.445], [6.819, 5.039, 6.259], [2.741, 1.288, 7.353], [7.272, 9.741, 4.907], [1.56, 1.027, 9.477], [0.064, 1.145, 3.989], [4.621, 5.685, 2.913], [2.948, 6.123, 7.503], [4.9, 10.29, 6.047], [9.588, 0.754, 9.288], [8.839, 4.496, 2.88], [1.582, 5.264, 9.917], [3.462, 3.326, 2.824], [10.309, 1.468, 6.671], [0.864, 4.447, 5.683], [2.049, 9.93, 5.4], [4.036, 4.616, 0.339], [7.354, 2.077, 6.779], [3.453, 7.035, 9.706], [5.143, 5.252, 8.623], [5.509, 2.212, 1.747], [5.238, 8.994, 8.656], [4.318, 10.419, 0.819], [4.768, 1.383, 8.915], [9.213, 6.46, 7.725]], "Zr": [[8.626, 0.63, 5.603], [8.384, 8.161, 4.001], [2.11, 4.139, 1.262], [8.139, 5.962, 1.557], [0.758, 0.076, 7.935], [0.031, 8.863, 1.512], [6.272, 9.021, 6.635], [4.885, 5.395, 6.686]]}}, "run_times": ["melt and quench on the learned potential PET-MAD-S 1.6, 6 runs (99 atoms): 5,628 to 5,799 s each on 4 vCPUs (Intel Xeon).", "r²SCAN+rVV10 relaxation in VASP, 6 runs (99 atoms): 194 to 523 s each on 16 vCPUs (AMD EPYC, Intel Xeon).", "r²SCAN response to a field in VASP, 4 runs (99 atoms): 640 to 1,394 s each on 16 vCPUs (AMD EPYC, Intel Xeon).", "r²SCAN+rVV10 force constants in VASP, 4 runs (99 atoms): 351 to 1,020 s each on 16 vCPUs (AMD EPYC, Intel Xeon).", "r²SCAN+rVV10 elastic constants in VASP, 6 runs (99 atoms): 531 to 881 s each on 16 vCPUs (AMD EPYC, Intel Xeon).", "HSE06 levels in VASP, 4 runs (99 atoms): 142 to 702 s each on 16 vCPUs (AMD EPYC).", "r²SCAN optical spectrum in VASP, 4 runs (99 atoms): 348 to 599 s each on 16 vCPUs (AMD EPYC, Intel Xeon)."]}